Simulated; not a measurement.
{"formula": "TlPbNpBr6", "space_group": "Cc", "property": "magnetic ground state among collinear orders", "method": {"name": "r²SCAN+rVV10", "program": "dft", "known_error": "On compounds of Ce, Yb and the actinides in our tests, it told rightly whether a magnet has a net moment or is an antiferromagnet in 29 of 41, and gave moments to 30 of 43 that have no magnetic order."}, "notes": ["The moments are spins alone, and a site's is that within a sphere whose radius is about 0.4 of its atom's shortest bond.", "The values with spin–orbit coupling rest on a further run, with no atom moved and the spins started along c. All the others leave it out. A small change in an actinide's spin doesn't show that the coupling matters little.", "A partly filled 5f shell has several states in r²SCAN, and a calculation can end in one that is up to 0.1 eV per atom above the lowest, with another gap and another ranking of the magnetic orders. An order of the 5f electrons can distort a crystal far more here than it really does: in our tests it strained a cubic one by 3.5%.", "The moments on neptunium are the spins alone, without the orbital moment, which opposes the spin and is usually as large or larger. The real moments on neptunium, and their order, may be quite different, or they may vanish.", "r²SCAN puts the filled 5f levels of neptunium too high and the empty ones too low, so the real gap may be much wider than r²SCAN's, as it was by 1.5 to 2 eV in our tests of three dioxides.", "With spin–orbit coupling a gap in r²SCAN+rVV10 is usually too narrow, so it needn't be nearer the real one than the gap without."], "caution": "Some of these results are doubtful; see the notes after them.", "values": {"magnetic_order": "antiferromagnetic", "kind_of_order_is_decided_in_this_method": false, "net_moment_μB_per_formula_unit": 0.0, "site_moments_μB": {"Np": [3.76, -3.76]}, "with_spin_orbit": {"sizes_of_spin_moments_μB": {"Np": 3.63}}, "without_it_on_the_same_k_points": {"sizes_of_spin_moments_μB": {"Np": 3.76}}, "list_of_orders_from_another_structure_or_filling": [{"order": "spins opposed in 2/3 of the Np–Np pairs at 7.72 Å and half at 8.00 Å", "energy_meV_per_magnetic_atom": -20}, {"order": "spins opposed in 2/3 of the Np–Np pairs at 7.72 Å and 2/3 at 8.00 Å", "energy_meV_per_magnetic_atom": -0.3}, {"order": "parallel spins", "energy_meV_per_magnetic_atom": 0}, {"order": "spins opposed in none of the Np–Np pairs at 7.72 Å and half at 8.00 Å", "energy_meV_per_magnetic_atom": 46}, {"order": "the ground state's order (spins opposed in none of the Np–Np pairs at 7.72 Å and all at 8.00 Å)", "energy_meV_per_magnetic_atom": 46}]}, "structure": {"cell": {"a": 7.672, "b": 13.401, "c": 11.712, "beta": 90.13}, "sites": [["Tl", "4a", 0, 0.0004, 0], ["Pb", "4a", 0.0024, 0.3325, 0.1531], ["Np", "4a", 0.002, 0.3342, 0.6415], ["Br", "4a", 0.1231, 0.1492, 0.7415], ["Br", "4a", 0.1637, 0.1328, 0.2424], ["Br", "4a", 0.2171, 0.4877, 0.7435], ["Br", "4a", 0.2916, 0.288, 0.4882], ["Br", "4a", 0.2931, 0.2901, 0.989], ["Br", "4a", 0.4224, 0.0018, 0.491]], "relaxed_in": "r²SCAN+rVV10", "starting_structure": "a calculated one from the Alexandria database"}, "ground_state": {"method": "r²SCAN+rVV10", "program": "dft", "energy_above_hull_meV_per_atom": 60}, "notes_on_the_results": {"notes": ["By their coarse meshes of k-points, the list's energies can be several meV off.", "The runs in the list of orders had another structure, spin state or filling of the orbitals than the ground state, so their energies don't measure the coupling of its spins.", "The crystal's structure is within 0.1 Å of space group P31c.", "The crystal's relaxation began in space group P-31c with 18 atoms in the primitive cell, and didn't keep that symmetry.", "The magnetic order is undecided, since the orders that were compared may have ended in different structures or states. The values are for the one that ends lowest. Spins are opposed in all of the Np–Np pairs at 7.35 Å and in none at 7.67 Å. The spins form alternating (001) layers, 5.9 Å apart. With its spins parallel, the net moment is 4.00 μB per formula unit, which counts the spin outside the spheres too.", "This is the lowest state found from six collinear starts. The list's distances and energies, per Np, are from rougher runs with fewer k-points, on the structure to which parallel spins first relaxed. With the two compared states relaxed and with the full k-points, this state lies 104 meV per Np below parallel spins. The order that is lowest in the list ends 104 meV per Np above this one. The list leaves out further states, from +237 up.", "This order ends lower than in the list, after a relaxation that strains the crystal by up to 12.5% and shifts atoms by up to 1.49 Å.", "Parallel spins gain 74 meV per Np by a distortion that changes the crystal's symmetry, to which an opposed order led, and the comparison allows for that. Much of that gain may come from another filling of the f orbitals, and not from the atoms' moves.", "The spins lie far apart for so large a coupling. So the final difference probably comes from a distortion or a state that only one of the orders reached."]}}